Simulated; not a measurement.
{"formula": "YTaSi", "space_group": "P4/nmm", "property": "Bader charges", "method": {"name": "r²SCAN, with Bader's analysis of the density", "program": "our DFT code", "known_error": "In our tests on over 100 crystals, our DFT code's and VASP's mean charges of an element differed by 0.01 e in the median, and by about 0.3 e at most, in perchlorates, where our DFT code's match a calculation with all the electrons."}, "notes": ["A Bader charge is not an oxidation state: in a salt it's usually smaller, and in an alloy it also counts how the atoms share the space.", "Our own script averages the atoms' charges, and gives any maximum of the density on a bond between two like atoms of a non-metal or metalloid to those atoms.", "Electrons between the atoms, as in an electride, count as an atom's unless the density has a maximum there.", "The values leave out spin–orbit coupling.", "The remaining notes are on the crystal's structure and ground state.", "r²SCAN can give a metal moments that are too large, or that the real one lacks, and can choose the wrong order."], "structure": {"origin_choice": 2, "cell": {"a": 3.988, "c": 7.819}, "sites": [["Y", "2c", 0.25, 0.25, 0.3525], ["Ta", "2a", 0.75, 0.25, 0], ["Si", "2c", 0.25, 0.25, 0.7653]], "relaxed_in": "r²SCAN", "starting_structure": "a calculated one from the Open Quantum Materials Database"}, "values": {"mean_charges_e": {"Y": 1.51, "Ta": 0.42, "Si": -1.93}, "mean_basin_volumes_Å3": {"Y": 17.3, "Ta": 17.8, "Si": 27.1}}, "ground_state": {"method": "r²SCAN", "program": "our DFT code", "energy_above_hull_meV_per_atom": 0, "magnetic_order": "ferromagnetic"}, "run_times": {"this_property": ["Our DFT code, r²SCAN single point with Bader charges (6 atoms, 784 k-points, spin-polarised): 42 s on 4 vCPUs (AMD EPYC)."]}}